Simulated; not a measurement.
{"formula": "CuAu4", "space_group": "C2/m", "property": "plasma frequency and Fermi velocity", "method": {"name": "r²SCAN", "program": "The DFT code and BoltzTraP2 26.3.1", "known_error": "In our tests on 28 metals, its plasma frequencies missed the measured ones by 13% in the median and were mostly too high, most of all in the magnets Fe and FeSn, at 1.7 and 2.6 times the measured."}, "notes": ["BoltzTraP2 interpolated the bands from 5201 irreducible k-points. The sums over the Fermi surface are at 300 K, without spin–orbit coupling. The plasma frequency is Drude's, unscreened. All electrons are taken to have one mean free path λ, which isn't calculated. Correlations that make electrons heavier are left out."], "caution": "The crystal's structure or ground state is in some doubt; see the notes after the results.", "structure": {"cell": {"a": 10.105, "b": 2.875, "c": 7.253, "beta": 128.75}, "sites": [["Cu", "2a", 0, 0, 0], ["Au", "4i", 0.2182, 0, 0.8049], ["Au", "4i", 0.4121, 0, 0.6277]], "relaxed_in": "r²SCAN", "starting_structure": "a calculated one from the Alexandria database"}, "values": {"plasma_frequency_eV": 7.97, "rms_fermi_velocity_1e5_m_per_s": 12.2, "resistivity_times_mean_free_path_1e-16_ohm_m2": 9.78, "lowest_plasma_frequency_eV": 7.62, "highest_plasma_frequency_eV": 8.28, "resistivity_times_mean_free_path_along_best_axis_1e-16_ohm_m2": 9.33, "resistivity_times_mean_free_path_along_worst_axis_1e-16_ohm_m2": 10.0}, "ground_state": {"method": "r²SCAN", "program": "dft", "energy_above_hull_meV_per_atom": 16, "magnetic_order": "none"}, "notes_on_the_results": {"notes": ["The plasma frequency is 8.28 eV at 16° from a, 7.99 at 16° from the normal to the ab plane and 7.62 along b, with a root mean square of 7.97. On their own k-mesh, these sums have 0.27 states per eV and atom at the Fermi level.", "The resistivity times λ is 9.33 × 10⁻¹⁶ Ω m² at 9° from a and 10.0 across that direction, with a harmonic mean of 9.78.", "The remaining notes are on the crystal's structure and ground state.", "Another structure of this formula, one from Alexandria in space group I4/mmm, lies 14 meV per atom below the crystal."]}, "run_times": {"this_property": ["r²SCAN single point with band energies, 4 runs (5 atoms, 540 k-points): from 22 s (bands at 242 k-points) to 67 s (bands at 320 k-points) on 4 vCPUs (Intel Xeon), summing to 3.3 min.", "r²SCAN single point with band energies, 7 runs (5 atoms, 540 k-points): from 5 s (bands at 644 k-points) to 26 s (bands at 915 k-points) on 16 vCPUs, summing to 1.7 min.", "BoltzTraP2, band interpolation and Boltzmann transport, 3 runs (5 atoms, 5 bands): from 10 s (644 irreducible k-points) to 26 s (1,829 irreducible k-points) on 4 vCPUs (AMD EPYC), summing to 47 s.", "BoltzTraP2, band interpolation and Boltzmann transport (5 atoms, 5 bands, 5,201 irreducible k-points): 80 s on 32 vCPUs (AMD EPYC).", "Together these used 87 vCPU-minutes."]}}